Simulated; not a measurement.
{"formula": "Al2(B3O7)(OH)", "space_group": "Pnma", "property": "band gap under pressure", "method": {"name": "r²SCAN, from cells of slightly less and more volume with the shape and atoms relaxed, at 0 K", "program": "dft", "known_error": "In our tests of r²SCAN on nine mostly stiff crystals without moments, the gap's dE/d ln V was on average 1.0 eV from the measured one and its dE/dP 7 meV per GPa, though a soft crystal's error per GPa can be many times that."}, "notes": ["The remaining notes are on the crystal's structure and ground state.", "The gap in r²SCAN is typically 20 to 30% too narrow, by our tests."], "structure": {"cell": {"a": 7.526, "b": 10.529, "c": 8.831}, "sites": [["Al", "8d", 0.0603, 0.1147, 0.067], ["H", "4c", 0.3255, 0.25, 0.3126], ["B", "4c", 0.2674, 0.25, 0.8356], ["B", "8d", 0.2442, 0.0187, 0.7964], ["O", "4c", 0.178, 0.25, 0.9699], ["O", "4c", 0.4252, 0.25, 0.3815], ["O", "8d", 0.1179, 0.007, 0.9104], ["O", "8d", 0.1858, 0.6386, 0.2659], ["O", "8d", 0.2055, 0.0824, 0.2168]], "relaxed_in": "r²SCAN", "starting_structure": "a measured one from the Crystallography Open Database"}, "values": {"gap_slope_with_pressure_meV_per_GPa": 49.9, "gap_slope_with_log_volume_eV": -1.36, "least_direct_gap_slope_with_log_volume_eV": -1.75, "hydrostatic_bulk_modulus_GPa": 27.3}, "ground_state": {"method": "r²SCAN", "program": "dft", "energy_above_hull_meV_per_atom": 1, "band_gap_eV": 6.19, "magnetic_order": "none"}, "notes_on_the_results": {"notes": ["With 2% less and more volume (steps of 0.02 in ln V), and the shape and atoms relaxed, the pressure changes by +0.47 and −0.63 GPa, which is a bulk modulus of 27.3 GPa. Each 1% of volume changes a by 1.38%, b by 0.07% and c by −0.45%.", "The r²SCAN gap changes by +29 meV when squeezed and by −25 meV when stretched, so dE/d ln V is −1.36 eV and dE/dP is 49.9 meV per GPa.", "The least direct gap changes by +38 meV when squeezed and by −32 meV when stretched, so its dE/d ln V is −1.75 eV and its dE/dP is 64.1 meV per GPa."]}, "run_times": {"this_property": ["r²SCAN relaxation in a fixed cell, 8 runs (56 atoms, 72 k-points): from 37 s (4 steps) to 66 s (7 steps) on 16 vCPUs (AMD EPYC), summing to 6.6 min.", "r²SCAN single point with band energies, 3 runs (56 atoms, bands at 44 k-points): from 19 s (16 k-points) to 21 s (3×3×3 k-mesh) on 16 vCPUs (AMD EPYC), summing to 59 s.", "Together these used 2.0 vCPU-hours."]}}